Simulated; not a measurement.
{"formula": "Sr2InZrO6", "space_group": "P2_1/c", "property": "electric field gradients and quadrupole couplings", "method": {"name": "r²SCAN", "program": "dft", "known_error": "In our tests on 74 crystals, none a known magnet or with a U, 83 quadrupole couplings lay typically 10% from the measured ones, but small ones can be far off, and in four salts with nearly degenerate d orbitals Fe's Mössbauer splittings were mostly 1.6 to 3 times too large."}, "notes": ["The gradients are for atoms at rest. Vzz is the tensor's principal value of largest size. A coupling is the size of eQVzz/h, for the isotope's tabulated quadrupole moment Q (Stone, IAEA, INDC(NDS)-0833, 2021). A site's number counts its element's sites in the structure's order.", "Spin–orbit coupling is left out, which can move the gradients at and beside In. In our tests it moved some heavy elements' by next to nothing, and Bi's in Bi₂Se₃ by over half.", "The gradients are those of the magnetic state, whose order, uneven filling of the orbitals or slight distortion can give a site a gradient or an asymmetry that the structure's symmetry forbids. Where it makes a site's atoms differ, the largest is given. An NQR line leaves out the hyperfine field of that order, which would split it.", "The remaining notes are on the crystal's structure and ground state.", "r²SCAN can give a metal moments that are too large, or that the real one lacks, and can choose the wrong order."], "caution": "Some of these results are doubtful; see the notes after them.", "structure": {"cell": {"a": 5.804, "b": 5.877, "c": 10.063, "beta": 125.1}, "sites": [["Sr", "4e", 0.2399, 0.0376, 0.7489], ["In", "2a", 0, 0, 0], ["Zr", "2d", 0.5, 0, 0.5], ["O", "4e", 0.1747, 0.2084, 0.4597], ["O", "4e", 0.25, 0.7168, 0.4573], ["O", "4e", 0.3324, 0.0229, 0.2536]], "relaxed_in": "r²SCAN", "starting_structure": "a calculated one from the Alexandria database"}, "values": {"sites": {"Sr": {"Vzz_1e21_V_per_m2": -4.16, "asymmetry": 0.43, "isotope": "87Sr", "quadrupole_coupling_size_MHz": 30.7, "highest_NQR_line_MHz": 5.04}, "In": {"Vzz_1e21_V_per_m2": 1.23, "asymmetry": 0.7, "Vzz_axis": "at 58° to its shortest bond (to O)", "isotope": "115In", "quadrupole_coupling_size_MHz": 23.0, "highest_NQR_line_MHz": 3.68}, "Zr": {"Vzz_1e21_V_per_m2": 1.07, "asymmetry": 0.07, "isotope": "91Zr", "quadrupole_coupling_size_MHz": 4.54, "highest_NQR_line_MHz": 1.36}, "O1": {"Vzz_1e21_V_per_m2": 5.01, "asymmetry": 0.02, "isotope": "17O", "quadrupole_coupling_size_MHz": 3.1, "highest_NQR_line_MHz": 0.93}, "O2": {"Vzz_1e21_V_per_m2": 4.62, "asymmetry": 0.17, "isotope": "17O", "quadrupole_coupling_size_MHz": 2.86, "highest_NQR_line_MHz": 0.854}, "O3": {"Vzz_1e21_V_per_m2": 4.85, "asymmetry": 0.4, "isotope": "17O", "quadrupole_coupling_size_MHz": 3.0, "highest_NQR_line_MHz": 0.875}}}, "ground_state": {"method": "r²SCAN", "program": "dft", "energy_above_hull_meV_per_atom": 106, "magnetic_order": "ferromagnetic", "kind_of_order_is_decided_in_this_method": false}, "notes_on_the_results": {"notes": ["By Löwdin's projections, In's p orbital along the axis of Vzz holds 0.41 electrons, and the two across it 0.42 each on average. These counts move charge from anions to cations, so they compare only between sites with like neighbours, and to about 0.03 electron. In our tests an imbalance of under 0.2 electron followed the gradient poorly.", "At Sr, Zr, O1, O2 and O3, a coarser mesh of k-points may change the gradient by up to a quarter, or by 0.04 × 10²¹ V/m² where it is small.", "The remaining notes are on the crystal's structure and ground state.", "The crystal's carriers and moments are those of holes in its anions' p bands. A functional without exact exchange spreads such holes too far, and so can a hybrid on the same symmetric structure. A real crystal would probably trap them, on single anions or in bonds between two, and not be a magnetic metal."]}, "run_times": {"this_property": ["r²SCAN single point with electric field gradients, 2 runs (20 atoms, spin-polarised): 34 s (300 k-points) and 1.9 min (672 k-points) on 16 vCPUs (AMD EPYC).", "r²SCAN single point (20 atoms, 300 k-points, spin-polarised): 77 s on 16 vCPUs (AMD EPYC).", "Together these used 61 vCPU-minutes."]}}